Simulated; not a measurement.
{"formula": "MgTi", "space_group": "P4/nmm", "property": "optical response and colour of a metal", "method": {"name": "r²SCAN", "program": "dft", "known_error": "In our tests on 21 metals, its reflectance near 633 nm missed the measured one by 4 percentage points in the median, but by 19 to 28 in copper, TiN and AuAl₂, and in an earlier test by 38 in VN."}, "notes": ["The spectrum is that of independent particles, without local fields or spin–orbit coupling. The free electrons' damping isn't calculated, but taken as 0.1 eV. The transitions between bands are smeared by 0.1 eV, and their lifetimes, which would smooth peaks and dips, are left out.", "A reflectance is a flat surface's at normal incidence, and the colour is that of its mirror reflection in daylight. They and ε are means over polarisations. The film is free-standing and has that mean ε, and the sunlight is AM1.5G. The sphere is far smaller than the wavelength, and a value for a range is a mean over photon energy. The dip is the lowest clear local minimum from 390 to 750 nm, and its place is only rough.", "The lowest plasmon is taken as the first energy at which ε₁ rises through zero with an ε₂ under 2, or under 5 if that zero is sharp. The strongest peak of energy loss can lie far higher. Over 8 eV ε₁ often grazes zero, so the plasmon can be many eV wide, and another zero could have counted. Its energy hasn't been tested against measurement."], "structure": {"origin_choice": 2, "cell": {"a": 2.884, "c": 9.348}, "sites": [["Mg", "2c", 0.25, 0.25, 0.1342], ["Ti", "2c", 0.25, 0.25, 0.6037]], "relaxed_in": "r²SCAN", "starting_structure": "a calculated one from the Alexandria database"}, "values": {"unscreened_plasma_energy_of_free_electrons_eV": 3.56, "least_unscreened_plasma_energy_over_polarisations_eV": 2.61, "polarisation_of_plasmon_and_onset": "across c", "lowest_plasmon_eV": 12.49, "interband_onset_eV": null, "reflectance_percent": {"450 nm": 65, "550 nm": 68, "633 nm": 62, "650 nm": 61}, "permittivity_at_633_nm": {"ε1": -1.0, "ε2": 32}, "dip_in_reflectance": {"wavelength_nm": 480, "reflectance_percent": 62}, "interband_ε2": {"0.5 eV": 30, "0.75 eV": 44, "1 eV": 48, "1.25 eV": 40, "1.5 eV": 38, "2 eV": 33, "3 eV": 14, "5 eV": 6.1}, "plasmonic_quality_−ε1/ε2_at_633_nm": 0.03, "colour_CIELAB": {"L*": 85, "a*": -2, "b*": 1, "C*": 2}, "sunlight_absorbed_by_an_opaque_piece_percent": 36, "daylight_through_a_10_nm_film_percent": 14, "width_of_hyperbolic_range_eV": 0.0, "absorption_of_a_small_sphere_in_water_um2_per_um3": {"400 to 700 nm": 11, "700 to 1350 nm": 3.5}, "mean_interband_ε2_from_800_to_2500_nm": 42}, "ground_state": {"method": "r²SCAN", "program": "dft", "energy_above_hull_meV_per_atom": 28, "magnetic_order": "none"}, "notes_on_the_results": {"notes": ["The free electrons' plasma energy is 3.56 eV (3.9 across c and 2.6 along c). The plasmon is given for light polarised across c, where the crystal conducts best. That polarisation's ε₁ first rises through zero at 0.53 eV, but with an ε₂ of 35 that is too damped to count as a plasmon. The lowest zero that is sharp, or has little loss, is the plasmon at 12.49 eV.", "Up to 8 eV, the mean ε₂ of the transitions between bands has local peaks of 48 at 0.9 eV, 11 at 3.7 eV and 7.5 at 5.2 eV. For light polarised across c, the ε₂ of the transitions between bands is already over 1 at 0.3 eV, the lowest energy that is looked at, so no onset is given. A clear window, in which it stays under 1 just above the plasmon, is looked for only where the plasmon lies under 5 eV.", "At 633 nm, by axis, ε is 2.7 + 33i across c and −8.5 + 30i along c. Depending on the polarisation, it reflects 60% across c and 65% along c, a contrast of 5 points.", "Between 0.5 and 5 eV, a small sphere of it in water absorbs with its most prominent peak at 4.75 eV, where its cross-section for each volume is 115 μm² per μm³ and ε is −3.4 + 4.1i for the polarisation that absorbs most. The sphere's plasmon needs ε₁ near −3.5 and a small ε₂.", "From 1.73 eV to 2.01 eV, ε₁ is negative for one polarisation and positive for another, and that is the widest of several such stretches. But to count as hyperbolic it has to be larger in size than ε₂ in both, and no such range is 0.05 eV wide. Within that stretch it comes nearest at 1.92 eV, where ε is 2.9 + 32i across c and −8.4 + 31i along c."]}, "run_times": {"this_property": ["r²SCAN single point with independent-particle optics (4 atoms, 726 k-points, 363-point k-mesh for the optics, 57 bands, k·p interpolation between the k-points): 47 s on 4 vCPUs (Intel Xeon)."]}}